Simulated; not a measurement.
{"formula": "Cr3PdN", "space_group": "P-4m2", "property": "dilute substitutional solute", "of": {"solute": "Au"}, "method": {"name": "r²SCAN supercell, relaxed in a fixed cell and corrected for its strain", "program": "dft", "known_error": "In pure non-magnetic metals, plain r²SCAN missed 22 measured heats of solution by 0.13 eV on average and up to 0.5, 32 changes of volume by 0.6 Å³ and up to 3.8, with transition metals' the worst, and 18 bindings with a vacancy by 0.07 eV and up to 0.2, and all three heats at saturation were 0.3 to 0.7 eV too high; no compound was checked; no magnet was checked in this functional."}, "notes": ["One atom of Au took the place of one of Pd or Cr or N in an antiferromagnetic supercell of 80 atoms that repeats every 11.2 Å, and the atoms were relaxed in the fixed cell. Each of four unlike sites was calculated.", "An element's sites are numbered in the order in which the structure lists them.", "The remaining notes are on the crystal's structure and ground state.", "A non-collinear magnetic order, of which none was calculated, may be lower.", "r²SCAN can give a metal moments that are too large, or that the real one lacks, and can choose the wrong order.", "r²SCAN's large moments on Cr made several metals' volumes over 5% too large in our tests.", "r²SCAN puts the magnetic metals Cr, Fe and Co too low in energy beside many of their compounds, so this crystal's energy above the hull may be too high."], "caution": "Some of these results are doubtful; see the notes after them.", "structure": {"cell": {"a": 3.943, "c": 4.037}, "sites": [["Cr", "1a", 0, 0, 0], ["Cr", "2g", 0, 0.5, 0.4733], ["Pd", "1b", 0.5, 0.5, 0], ["N", "1d", 0, 0, 0.5]], "relaxed_in": "r²SCAN", "starting_structure": "a calculated one from the Materials Project"}, "values": {"replaces": "Pd", "heat_of_solution_from_its_element_eV": -0.44, "chemical_potential_of_the_replaced_atom_for_that_heat_from_its_element_eV": -0.3, "heat_of_solution_at_saturation_eV": -0.14, "change_of_volume_Å3_per_solute_atom": 2.6}, "ground_state": {"method": "r²SCAN", "program": "dft", "energy_above_hull_meV_per_atom": 24, "magnetic_order": "antiferromagnetic"}, "notes_on_the_results": {"notes": ["Its heat of solution on Pd is −0.44 eV, counted from fcc Au (space group Fm-3m), so dissolving it gives off heat. By these energies the host lies above a mixture of other phases, and so can't grow in equilibrium. The conditions that those would set stand in for its growth, with a chemical potential, counted from the element at 0 K, of −0.30 eV for Pd. The heat would be 1.88 eV on Cr1, 2.02 eV on Cr2 and 4.50 eV on N. At saturation the heat on Pd is −0.14 eV, with chemical potentials, counted from the elements at 0 K, of −0.29 eV for Au and −0.30 eV for Pd, in equilibrium with solid CrPd (structure by analogy) and solid CrAu (structure by analogy). That heat depends on how stable solid CrPd and solid CrAu really are, for which only a predicted structure was used. With little or no cost even then, it may dissolve far beyond the dilute limit, or form a compound that isn't listed. The host lies 24 meV per atom above its competing phases of other formulas, and is taken as level with them for the chemical potentials, which is a convention: setting them by the host and some of those phases could move a heat by many times that much.", "With the Au on Pd, relaxing moves the nearest atoms: 12 Cr by 0.02 Å outwards. The Au stays on the site, and as nearest neighbours has 12 Cr at 2.77 to 2.91 Å. By the cell's stress and the host's bulk modulus, each atom of Au would swell the crystal by 2.6 Å³, or 20% of a mean atom's volume. The Au has next to no moment.", "On Cr1 the Au would change the volume by +6.6 Å³, and has 2 N at 2.11 Å. On Cr2 it would change the volume by +7.3 Å³, and has 2 N at 2.05 Å. On N it would change the volume by +20.8 Å³, ends 2.03 Å off the site, and has 6 Cr at 2.38 to 2.80 Å and 2 Pd at 2.52 Å.", "No site between the atoms was calculated. Each cell was relaxed again after the Au had been pushed 0.3 Å off its place, so that no symmetry could hold it. That lowered the cell's energy by 2.84 eV for the lone Au on N, and the results above are for that form. A lower form may still have been missed. Zero-point motion and the entropy of vibrations are left out.", "The remaining notes are on the crystal's structure and ground state.", "The crystal's relaxation began in space group Pm-3m with 5 atoms in the primitive cell, and didn't keep that symmetry."]}, "run_times": {"this_property": ["Choice of a supercell: 2 s on 16 vCPUs (AMD EPYC).", "r²SCAN single point, 7 runs (spin-polarised): from 8 s (10 atoms, 1,152 k-points) to 7.3 min (80 atoms, 144 k-points) on 16 vCPUs, summing to 25 min.", "r²SCAN single point (80 atoms, 144 k-points, spin-polarised): 7.1 min on 32 vCPUs (AMD EPYC).", "r²SCAN relaxation in a fixed cell, 13 runs (80 atoms, 16 k-points, spin-polarised): from 37 s (3 steps) to 6.8 min (6 steps) on 16 vCPUs, summing to 38 min.", "Together these used 21 vCPU-hours.", "Its runs, timed or not, include those on the perfect crystal, but not any shared ones behind its elements' energies and its competing phases."]}}